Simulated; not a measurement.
{"formula": "Ba3GaO5", "space_group": "I4/mcm", "property": "magnetic ground state among collinear orders", "method": {"name": "r²SCAN", "program": "dft", "known_error": "On oxides and halides that come out as metals without a U in our tests, it told rightly whether a magnet has a net moment or is an antiferromagnet in 25 of 44, and gave moments to 32 of 38 that have no magnetic order."}, "notes": ["The moments are spins alone, and a site's is that within a sphere whose radius is about 0.4 of its atom's shortest bond.", "A label such as O1 counts that element's sites, in the structure's order.", "Without a U, r²SCAN can turn an insulating oxide or halide with moments into a metal.", "r²SCAN can give a metal moments that are too large, or that the real one lacks, and can choose the wrong order."], "caution": "Some of these results are doubtful; see the notes after them.", "structure": {"cell": {"a": 7.247, "c": 11.812}, "sites": [["Ba", "4a", 0, 0, 0.25], ["Ba", "8h", 0.1741, 0.6741, 0], ["Ga", "4b", 0, 0.5, 0.25], ["O", "4c", 0, 0, 0], ["O", "16l", 0.14, 0.64, 0.3491]], "relaxed_in": "r²SCAN", "starting_structure": "a calculated one from the Alexandria database"}, "values": {"magnetic_order": "ferromagnetic", "kind_of_order_is_decided_in_this_method": true, "net_moment_μB_per_formula_unit": 1.0, "magnetisation_T": 0.075, "site_moments_μB": {"O1": [0.62, 0.46], "O2": [0.14, 0.06]}, "spin_polarisation_at_fermi_level_percent": -100, "whole_band_gap_of_the_insulating_spin_eV": 5.16, "list_of_orders": [{"order": "parallel spins", "energy_meV_per_magnetic_atom": 0}, {"order": "spins opposed in none of the O1–O1 pairs at 5.11 Å and half at 5.92 Å", "energy_meV_per_magnetic_atom": 14.2}, {"order": "spins opposed in none of the O1–O1 pairs at 5.11 Å and all at 5.92 Å", "energy_meV_per_magnetic_atom": 31}, {"order": "spins opposed in half of the O1–O1 pairs at 5.11 Å and none at 5.92 Å", "energy_meV_per_magnetic_atom": 38}, {"order": "spins opposed in all of the O1–O1 pairs at 5.11 Å and all at 5.92 Å (0.3 μB on O)", "energy_meV_per_magnetic_atom": 118}]}, "ground_state": {"method": "r²SCAN", "program": "dft", "energy_above_hull_meV_per_atom": 56}, "notes_on_the_results": {"notes": ["By their coarse meshes of k-points, the list's energies can be several meV off.", "The polarisation is averaged over about 0.1 eV, and is negative since it favours the minority spin.", "This is the lowest state found from nine collinear starts. The list's distances and energies, per magnetic atom, are from rougher runs with fewer k-points, on the structure to which parallel spins first relaxed. The list leaves out further states, from +40 up. The atoms that count as magnetic here are 1/5 of the O.", "Parallel spins gain 10.0 meV per magnetic atom by a distortion that changes the crystal's symmetry, to which an opposed start led. No other order was obtained there, so none is compared with it.", "A distortion to a lower symmetry strains the crystal by up to 0.6% and shifts atoms by up to 0.04 Å, which is averaged out in the structure that is given.", "It is a half-metal, with its gap in the majority spin."]}}